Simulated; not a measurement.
{"title": "GeF₄ leaving (*Ge)GeF₃, with a neighbour's F, on Ge(100)-(2×1), with one F on each dimer atom (after 2 F₂)", "sort": "elimination of a saturated product", "process": "chemical etching, by neutral molecules or atoms in a vacuum, with no ions, light or solvent", "equation": "(*Ge)GeF₃ + *Ge–F → *Ge + *Ge + GeF₄(g)", "notation": "A star marks an atom that is bound to the rest of the solid, a dot a dangling bond, and (g) one molecule or atom in the gas.", "surface": "Ge(100)-(2×1), with one F on each dimer atom. It was made from the H-ended face, with F in place of each H. The surface had already been through (*Ge)₂(*GeF)GeF + F₂(g) → (*Ge)₂GeF₂ + *GeF₂. Then came (*Ge)₂GeF₂ + F₂(g) → (*Ge)GeF₃ + *GeF. Each earlier step gave the lowest such product that a search found, whatever its barrier. F84 also leans on Ge49, at 2.2 Å, which the site's formula leaves out.", "series": [{"series": "A surface atom takes a neighbour's end group (the atom's end groups: F₃; the atom's bonds to the solid: 1; the earlier steps: 2 × F₂; the group that moves: F)", "what_changes": "the surface and its site", "here": "Ge(100)-(2×1), with one F on each dimer atom; site 1; (*Ge)GeF₃"}, {"series": "A surface atom takes a neighbour's end group (the surface: Ge(100)-(2×1), with one X on each dimer atom; the site: 1; the atom's end groups: X₃; the atom's bonds to the solid: 1; the earlier steps: 2 × X₂; the group that moves: X)", "what_changes": "the halogen X", "here": "F"}], "method": {"slab": "The slab was cut from the bulk crystal, with 7 atomic layers and an H-capped back. The lowest 2 layers and their H are held. For this record DFT relaxed all but the 32 held atoms of the slab's 84 (Ge₅₆H₁₆F₁₂), in a periodic cell of 11.31 by 11.31 Å at 90° (1.28 nm²) that is 25 Å high. The cell's sides and the held atoms' places were set beforehand, with our DFT code, another plane-wave PAW code.", "dft": "Plane-wave PAW DFT in VASP 6.6.1, with a cutoff of 500 eV, a 2×2 mesh of k-points shifted from Γ by 0.5 and 0.5 of a step, Gaussian smearing of 0.01 eV and a dipole correction. Each gas is one molecule in a box, at the same cutoff. The PAW datasets are VASP's F_GW_new, Ge_GW, Ge_d and H_GW, whose projectors are applied in real space on slabs. Of an element's two, the one with the d shell as valence is for its atoms in the bonds that the search named, those that leave, those bound to N, O or F before the step, and a gas's. Structures were converged on r²SCAN+rVV10's own forces, to 0.045 eV/Å unless a doubt says otherwise, by our optimiser, in which a learned potential only chooses the next point. Each energy is then a single point from a fresh start, with its total moment held at a whole number. Where a closed shell on a slab had orbitals that polarise easily, or a narrow gap, a start with opposed moments was tried too, and a triplet if that won, if the gap was narrow or, in r²SCAN+rVV10, if one atom had filled and empty levels close together. A molecule with a small gap was tried at other total moments. Other methods began from r²SCAN+rVV10's moments, and on a slab kept an open shell's total. The lowest state is given, and that search can miss a lower one. The values in HSE06-D3(BJ), rev-vdW-DF2 and RPBE are such single points on r²SCAN+rVV10's structures, and not those methods' own minima or saddles. RPBE has no dispersion term, so can put a state that dispersion binds, as it does a large adsorbed molecule, far too high. Short launches in RPBE start each run, seed its spins, and print the charges of r²SCAN+rVV10's orbitals, which they then hold still. Their energies and forces, of which VASP can warn, aren't used. HSE06's exact exchange is on VASP's coarser grid (PRECFOCK = Fast), which by an estimate puts about 1% of such cases off by 0.02 to 0.05 eV, or over 10% of a small value.", "search": "Paths were searched with the potential PET-MAD (PET-MAD-S 1.6, learned from r²SCAN without spin), with D3(BJ) added. From 2 choices of reacting atoms it relaxed 96 poses with the bonds half made, tried to climb from 3 of them to saddles, and drove the bonds from 10 other starts, and found 10 paths, repeats included. 4 of the lowest paths were then tried in DFT. The record gives the lowest, preferring those without side reactions. Each saddle has a negative curvature in DFT, and was followed down on both sides. A lower path, or another reaction altogether, may exist. Beside those counts, a second search from 23 new starts, with another learned potential, offered DFT two further paths. The lowest product was also sought by a second search, from new starts.", "zero_point_terms": "They are harmonic, from the vibrations of 13 atoms at and around the reacting bonds, with all the others held. DFT's are from central differences of 0.03 Å, which soften the turning of an X–H, so that a free H₂'s or HF's reads up to about 200i cm⁻¹. "}, "known_errors": ["Against seven measured activation energies of eliminations from silanes, halodisilanes and germanes in the gas, r²SCAN+rVV10 with zero-point terms was off by 0.18 eV on average (8%), and missed our mark on the changes between like reactions (0.28 eV off, or about 100% of their mean size). On those molecules ωB97M-V (7%) and CCSD(T) (5%) met our marks. Taking SiF₂, SiCl₂, GeCl₂ or GeBr₂ out of a whole dimer on a perfect (100) terrace needed about twice the energy that their measured desorption temperatures imply (2.1 eV or 93% more, for an assumed prefactor of 10¹⁴ per second), which missed our mark, so a real face probably loses them by another route. These checks, and any counts of repeated searches, are from calculations in our DFT code, another code. The quickest 26 of 28 steps that were searched afresh in both codes had the same sort of outcome, though in one a search found only a part of the path. Their r²SCAN+rVV10 barriers and other energies differed by a mean 0.018 eV (under 2%), and by at most 0.05 eV but for two reaction energies (0.13 and 0.28 eV), whose searches probably found different products. The other 2 weren't compared.", "In a random 44 steps with a whole barrier, a harder search from another seed moved that by a mean 0.04 eV (3%), and lowered no highest saddle by over 0.05 eV, but in two it found only a barrier 0.3 or 0.5 eV (5 or 48%) higher. Of eight with a partial or stray path, it lowered one by 1.05 eV (75% of those barriers' mean). Of 11 with no barrier, it gave a saddle in one. ", "Energies are electronic ones, extrapolated to no smearing, with no zero-point, thermal or entropy terms and no spin–orbit coupling. They hold for this slab and coverage, and the slab's size wasn't varied for this case.", "A surface that earlier steps prepared may not be in its lowest form. ", "The earlier steps leave the group in a pit, where its neighbours' new atoms can press on it, and its leaving relieves that strain. "], "doubts": ["Some of these results are doubtful; see the notes after them."], "reacting_bonds": {"mechanism_searched": "The reacting Ge atom takes F from a nearby atom, and leaves. The two atoms that lose a bond are free to join.", "site_and_mechanism": "from a nearby atom", "bonds_to_form": ["Ge49–F84"], "bonds_to_break": ["Ge42–F84", "Ge49–Ge41"], "pairs_that_the_search_drew_together": ["Ge42–Ge41"]}, "outcome": "One saddle was found on the path. The step's largest rise is from the surface before the step to the products apart.", "values": [{"quantity": "barrier, for a later part of the step", "definition": "The energy of the saddle less that of the surface before the step.", "eV": {"r²SCAN+rVV10": 1.44, "HSE06-D3(BJ)": 1.39, "rev-vdW-DF2": 1.12, "RPBE": 0.71}, "agreement": "The slab's 3 methods with dispersion span 0.32 eV, or 22% of r²SCAN+rVV10's value.", "zero_point_term_to_add_eV": {"r²SCAN+rVV10": -0.03}}, {"quantity": "reverse barrier, for a part of the step", "definition": "The energy of the saddle less that of the path's end.", "eV": {"r²SCAN+rVV10": 0.6, "HSE06-D3(BJ)": 0.63, "rev-vdW-DF2": 0.67, "RPBE": 0.76}, "agreement": "The slab's 3 methods with dispersion span 0.07 eV, or 12% of r²SCAN+rVV10's value.", "zero_point_term_to_add_eV": {"r²SCAN+rVV10": -0.02}}, {"quantity": "largest rise", "definition": "Each method's own largest rise from one state to a later one, between the reactants and the products, among the states that it calculated. In r²SCAN+rVV10 it's from the surface before the step to the products apart. In r²SCAN+rVV10 its surface after the step lies 0.18 eV above the lowest product found, so a better way to the gas may need up to that much less.", "eV": {"r²SCAN+rVV10": 1.54, "HSE06-D3(BJ)": 1.39, "rev-vdW-DF2": 1.12, "RPBE": 0.71}, "agreement": "The slab's 3 methods with dispersion span 0.42 eV, or 27% of r²SCAN+rVV10's value.", "zero_point_term_to_add_eV": {"r²SCAN+rVV10": -0.04}}, {"quantity": "reaction energy", "definition": "The energy of the products apart less that of the surface before the step. It's negative where the step releases energy. The surface after is the lowest of 2 relaxed forms.", "eV": {"r²SCAN+rVV10": 1.54, "HSE06-D3(BJ)": 1.29, "rev-vdW-DF2": 0.98, "RPBE": -0.33}, "agreement": "The slab's 3 methods with dispersion agree on the sign, and span 0.56 eV, or 36% of r²SCAN+rVV10's value. RPBE, without dispersion, has the opposite sign to r²SCAN+rVV10.", "zero_point_term_to_add_eV": {"r²SCAN+rVV10": -0.04}}, {"quantity": "reaction energy to the lowest product found", "definition": "The energy with the F taken from Ge56 in place of Ge42, to the lowest product of a separate search over sites and conformers, which a learned potential proposed and DFT relaxed. No path to that product was calculated. This case's series take this value. Its route or site: from a nearby atom. In it Ge41 is bonded to Ge36, Ge56 and Ge33; Ge56 is bonded to Ge41, Ge48 and Ge51.", "eV": {"r²SCAN+rVV10": 1.37, "HSE06-D3(BJ)": 1.09, "rev-vdW-DF2": 0.84, "RPBE": -0.42}, "agreement": "The slab's 3 methods with dispersion agree on the sign, and span 0.53 eV, or 39% of r²SCAN+rVV10's value. RPBE, without dispersion, has the opposite sign to r²SCAN+rVV10."}, {"quantity": "reaction energy before anything leaves", "definition": "The energy of the path's end less that of the surface before the step.", "eV": {"r²SCAN+rVV10": 0.84, "HSE06-D3(BJ)": 0.75, "rev-vdW-DF2": 0.45, "RPBE": -0.05}, "agreement": "The slab's 3 methods with dispersion agree on the sign, and span 0.39 eV, or 46% of r²SCAN+rVV10's value. RPBE, without dispersion, has the opposite sign to r²SCAN+rVV10.", "zero_point_term_to_add_eV": {"r²SCAN+rVV10": -0.01}}, {"quantity": "desorption energy of what leaves", "definition": "The energy of the products apart less that of the path's end. It includes the surface's relaxation afterwards, and no barrier to it was searched for. In r²SCAN+rVV10 its surface after the step lies 0.18 eV above the lowest product found, so a better way to the gas may need up to that much less.", "eV": {"r²SCAN+rVV10": 0.7, "HSE06-D3(BJ)": 0.54, "rev-vdW-DF2": 0.52, "RPBE": -0.28}, "agreement": "The slab's 3 methods with dispersion agree on the sign, and span 0.18 eV, or 26% of r²SCAN+rVV10's value. RPBE, without dispersion, has the opposite sign to r²SCAN+rVV10.", "zero_point_term_to_add_eV": {"r²SCAN+rVV10": -0.03}}], "notes": ["No rate is given, since the barrier or the vibrations that were calculated don't support one."], "states": {"about": "All of these are r²SCAN+rVV10's, unless a key names another method. An atom's number is its place in the cell, and a bonded neighbour is any atom within about 1.3 times the sum of the covalent radii, which at a saddle can be a mere contact. Energies count from the surface before the step, with any arriving gas far away. An imaginary wavenumber is from DFT's curvature along a direction that the optimiser's model gave, so its size is roughly a lower limit. A slab's gap and edges are those of the whole thin slab at its k-points, surface states and underside included, so they aren't the material's own. Those points omit Γ, so they can overstate even the slab's gap, and serve only to compare states. Where a molecule has no bound empty level, its LUMO is a state of its box. The dipole is the whole cell's, and is positive where its positive end is on top. Bader's charges are left out where their basins were doubtful, and on a slab with covalent bonds between like atoms, where their signs can mislead. Hirshfeld's are on another scale, and are usually several times smaller. ", "in_order": [{"state": "the surface before the step", "is": "a minimum", "energy_eV": 0.0, "lengths_Å": {"Ge49–F84": 2.22, "Ge42–F84": 1.84, "Ge49–Ge41": 2.43, "Ge42–Ge41": 4.33}, "bonded_neighbours_Å": {"Ge41": "Ge49 2.43, Ge56 2.44, Ge36 2.45, Ge33 2.46", "Ge42": "F84 1.84, Ge34 2.43, Ge50 2.45, Ge37 2.47", "Ge49": "F73 1.70, F81 1.77, F83 1.78, F84 2.22, Ge41 2.43", "F84": "Ge42 1.84, Ge49 2.22"}, "hirshfeld_charges_e": {"Ge41": 0.01, "Ge42": 0.17, "Ge49": 0.5, "F84": -0.18}, "gap_eV": {"r²SCAN+rVV10": 1.44, "HSE06-D3(BJ)": 1.83}, "band_edges_from_the_vacuum_eV": {"r²SCAN+rVV10": {"highest_filled": -7.5, "lowest_empty": -6.06}, "HSE06-D3(BJ)": {"highest_filled": -7.8, "lowest_empty": -5.98}}, "dipole_e_Å": -1.89}, {"state": "the path's start", "is": "a minimum", "energy_eV": -0.01, "lengths_Å": {"Ge49–F84": 1.75, "Ge42–F84": 5.2, "Ge49–Ge41": 2.42, "Ge42–Ge41": 4.27}, "other_bonds_since_the_reactants": "Ge42–F83 formed, and Ge49–F83 parted"}, {"state": "the saddle", "is": "a saddle", "energy_eV": 1.44, "lengths_Å": {"Ge49–F84": 1.73, "Ge42–F84": 4.93, "Ge49–Ge41": 2.93, "Ge42–Ge41": 3.8}, "angles_deg": {"Ge42–F84–Ge49": 48, "Ge41–Ge49–F84": 73}, "bonded_neighbours_Å": {"Ge41": "Ge36 2.46, Ge33 2.47, Ge56 2.48, Ge49 2.93", "Ge42": "Ge34 2.44, Ge37 2.45, Ge50 2.47", "Ge49": "F73 1.69, F81 1.71, F84 1.73, F83 1.76, Ge41 2.93", "F84": "Ge49 1.73"}, "hirshfeld_charges_e": {"Ge41": -0.05, "Ge42": 0.14, "Ge49": 0.67, "F84": -0.18}, "gap_eV": {"r²SCAN+rVV10": 0.69, "HSE06-D3(BJ)": 1.02}, "dipole_e_Å": -1.8}, {"state": "the path's end", "is": "a minimum", "energy_eV": 0.84, "lengths_Å": {"Ge49–F84": 1.72, "Ge42–F84": 4.25, "Ge49–Ge41": 4.06, "Ge42–Ge41": 3.04}, "bonded_neighbours_Å": {"Ge41": "Ge36 2.47, Ge33 2.49, Ge56 2.57, Ge42 3.04", "Ge42": "Ge37 2.47, Ge34 2.49, Ge50 2.57, Ge41 3.04", "Ge49": "F73 1.68, F81 1.71, F84 1.72, F83 1.72, F78 2.29", "F84": "Ge49 1.72"}, "hirshfeld_charges_e": {"Ge41": 0.05, "Ge42": 0.05, "Ge49": 0.72, "F84": -0.19}, "gap_eV": {"r²SCAN+rVV10": 0.41, "HSE06-D3(BJ)": 0.72}, "dipole_e_Å": -1.62, "other_bonds_since_the_reactants": "Ge49–F78 formed"}, {"state": "the surface after the step", "is": "a minimum", "lengths_Å": {"Ge42–Ge41": 3.05}, "bonded_neighbours_Å": {"Ge41": "Ge36 2.47, Ge33 2.50, Ge56 2.58", "Ge42": "Ge37 2.47, Ge34 2.49, Ge50 2.58"}, "hirshfeld_charges_e": {"Ge41": 0.04, "Ge42": 0.04}, "gap_eV": {"r²SCAN+rVV10": 0.38, "HSE06-D3(BJ)": 0.67}, "band_edges_from_the_vacuum_eV": {"r²SCAN+rVV10": {"highest_filled": -7.22, "lowest_empty": -6.85}, "HSE06-D3(BJ)": {"highest_filled": -7.48, "lowest_empty": -6.81}}, "dipole_e_Å": -1.67}, {"state": "the leaving gas", "is": "a molecule of GeF₄", "lengths_Å": {"Ge49–F84": 1.69}, "bonded_neighbours_Å": {"Ge49": "F73 1.69, F84 1.69, F81 1.69, F83 1.69", "F84": "Ge49 1.69"}, "hirshfeld_charges_e": {"Ge49": 0.79, "F84": -0.2}, "homo_lumo_gap_eV": {"r²SCAN+rVV10": 8.15, "HSE06-D3(BJ)": 9.75}}]}, "structures": {"about": "Positions in Å of the reacting groups and the atoms that hold them, with the vacuum along +z. The minima and saddles are r²SCAN+rVV10's. The slab is periodic in its plane, so two bonded atoms may be printed a cell apart.", "the path's start": "Ge33 2.74 5.64 12.66; Ge34 5.62 8.47 12.71; Ge36 5.72 2.91 12.57; Ge37 8.55 5.66 12.43; Ge41 4.14 4.13 13.99; Ge42 7.25 7.06 13.93; Ge49 4.51 5.60 15.88; Ge50 9.03 7.96 15.33; Ge56 3.26 2.24 15.25; F73 4.80 7.29 15.49; F78 2.70 8.70 16.95; F81 5.34 5.29 17.33; F83 6.67 5.62 14.87; F84 2.82 5.78 16.33", "the saddle": "Ge33 2.86 5.59 12.72; Ge34 5.59 8.53 12.66; Ge36 5.67 2.91 12.57; Ge37 8.45 5.58 12.51; Ge41 4.52 4.43 14.13; Ge42 7.17 7.14 13.90; Ge49 4.75 5.72 16.74; Ge50 9.03 7.95 15.31; Ge56 3.42 2.48 15.20; F73 4.76 6.43 18.28; F78 2.85 8.58 16.86; F81 5.54 4.22 17.01; F83 5.73 6.90 15.87; F84 3.09 5.79 16.30", "the path's end": "Ge33 2.88 5.67 12.72; Ge34 5.64 8.45 12.72; Ge36 5.71 2.91 12.50; Ge37 8.42 5.61 12.51; Ge41 4.66 4.53 14.05; Ge42 6.80 6.69 14.04; Ge49 4.41 6.99 17.27; Ge50 8.77 7.78 15.29; Ge56 3.55 2.56 15.28; F73 4.00 7.44 18.84; F78 2.79 8.56 16.87; F81 5.64 5.82 17.45; F83 5.24 8.14 16.29; F84 3.27 6.11 16.33"}, "notes_on_the_results": {"doubts": ["At the path's start Ge42–F84 parted already. No saddle was located for that, and one may lie higher.", "By the path's start, Ge49–F83 parted too. The equation doesn't show that, and the energies include it.", "At the path's end what is to leave is still bonded to an overfull atom (Ge49–F78). No sound way on from there was found, so a higher saddle may follow."]}, "run_times": ["r²SCAN+rVV10 relaxation in VASP, with the learned potential PET-MAD choosing the steps (80 atoms): 1,267 s on 16 vCPUs (AMD EPYC).", "r²SCAN+rVV10 single point in VASP, after a rough start in RPBE, 16 runs (79 to 84 atoms): 307 to 4,537 s each on 32 vCPUs (AMD EPYC, Intel Xeon).", "search for the lowest product with the learned potential PET-MAD and D3(BJ), 3 runs (82 to 84 atoms): 96 to 358 s each on 16 vCPUs (AMD EPYC, Intel Xeon).", "r²SCAN+rVV10 relaxation in VASP, with the learned potential PET-MAD choosing the steps, 10 runs (79 to 84 atoms): 615 to 1,838 s each on 32 vCPUs (AMD EPYC, Intel Xeon).", "r²SCAN+rVV10 relaxation of a molecule in VASP, with the learned potential PET-MAD choosing the steps, 3 runs (2 to 5 atoms): 99 to 132 s each on 8 vCPUs (AMD EPYC, Intel Xeon).", "r²SCAN+rVV10 single point of a molecule in VASP, after a rough start in RPBE, 3 runs (2 to 5 atoms): 93 to 104 s each on 8 vCPUs (AMD EPYC, Intel Xeon).", "relaxations with the learned potential PET-MAD and D3(BJ) (84 atoms): 218 s on 8 vCPUs (AMD EPYC).", "search for the step's paths with the learned potential PET-MAD and D3(BJ) (84 atoms): 1,197 s on 16 vCPUs (Intel Xeon).", "starts for a second search with the learned potential PET-MAD and D3(BJ) (84 atoms): 208 s on 8 vCPUs (AMD EPYC).", "searches for saddles and their ends with a learned potential, and not DFT (84 atoms): 48 s on one shared H100.", "single points on a second search's paths with the learned potential PET-MAD and D3(BJ) (84 atoms): 64 s on 4 vCPUs (Intel Xeon).", "r²SCAN+rVV10 search for saddles and their ends in VASP, with the learned potential PET-MAD choosing the steps, 2 runs (84 atoms): 39,380 to 64,335 s each on 32 vCPUs (AMD EPYC).", "first guesses at the step's saddles with the learned potential PET-MAD and D3(BJ) (84 atoms): 139 s on 16 vCPUs (Intel Xeon).", "relaxations with a learned potential, and not DFT (79 atoms): 8 s on one shared H100.", "checks of the proposed structures with the learned potential PET-MAD and D3(BJ) (84 atoms): 35 s on 8 vCPUs (Intel Xeon).", "rev-vdW-DF2 single point in VASP, after a rough start in RPBE, 5 runs (79 to 84 atoms): 262 to 1,767 s each on 16 vCPUs (AMD EPYC, Intel Xeon).", "RPBE single point in VASP, after a rough start in RPBE, 5 runs (79 to 84 atoms): 234 to 1,022 s each on 16 vCPUs (AMD EPYC, Intel Xeon).", "HSE06-D3(BJ) single point in VASP, after a rough start in RPBE, 5 runs (79 to 84 atoms): 2,572 to 9,624 s each on 32 vCPUs (AMD EPYC, Intel Xeon).", "rev-vdW-DF2 single point of a molecule in VASP, after a rough start in RPBE (5 atoms): 37 s on 8 vCPUs (Intel Xeon).", "RPBE single point of a molecule in VASP, after a rough start in RPBE (5 atoms): 24 s on 8 vCPUs (Intel Xeon).", "HSE06-D3(BJ) single point of a molecule in VASP, after a rough start in RPBE (5 atoms): 34 s on 8 vCPUs (Intel Xeon).", "r²SCAN+rVV10 force constants by finite differences in VASP, 4 runs (79 to 84 atoms): 4,753 to 12,846 s each on 32 vCPUs (AMD EPYC, Intel Xeon).", "r²SCAN+rVV10 force constants by finite differences in VASP (5 atoms): 847 s on 8 vCPUs (Intel Xeon)."]}